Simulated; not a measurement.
{"formula": "Bi4Si3O12", "space_group": "I-43d", "property": "relaxed structure and ground state", "method": {"name": "r²SCAN+D4", "program": "dft", "in_general": "The crystal is relaxed with density functional theory in a plane-wave PAW code, using r²SCAN+D4, with spin. That is r²SCAN, a meta-GGA functional, with the D4 correction for dispersion forces. DFT starts from a learned potential's guess (PET-MAD or PET-OMat) where that lies near the starting structure, and from the starting structure too where the guess goes far. A few collinear magnetic orders are tried wherever a moment survives, and the relaxation keeps the starting symmetry unless such an order lowers it. All this is at 0 K, for perfectly ordered crystals, without zero-point energy, spin–orbit coupling or a Hubbard U. D4 adds an attraction between pairs of atoms, whose strength goes by their elements, their numbers of neighbours and their estimated charges, and a term for triples. For many elements the pairs' strength can change abruptly with the number of neighbours, which put steps of up to 40 meV per atom in the energies of their measured crystals as we scaled the cells. Such steps turned up with Be, Na, Mg, K, Ca, Cr, Mn, Fe, Co, Ni, Rb, Sr, Tc, Ru, Pd, In, Sn, Cs, Ba, Eu, Re, Os, Tl and Pb, though seldom with some of them. Smaller ones, of up to about 7 meV per atom, also turned up with some of the other elements, most often Mo and W.", "caveats": ["Spin–orbit coupling, which is left out, may narrow this gap. In our tests on 266 insulators with bismuth, pooled over methods from PBE and r²SCAN to hybrids and G₀W₀, it took 0.45 eV off the gap in the median, and up to 1.7."]}, "structure": {"cell": {"a": 10.262}, "sites": [["Bi", "16c", 0.0825, 0.0825, 0.0825], ["Si", "12a", 0.375, 0, 0.25], ["O", "48e", 0.0376, 0.1184, 0.6904]], "relaxed_in": "r²SCAN+D4", "starting_structure": "a measured one from the Crystallography Open Database", "before_relaxation": {"space_group": "I-43d", "cell": {"a": 10.287}, "sites": [["Bi", "16c", 0.0849, 0.0849, 0.0849], ["Si", "12a", 0.375, 0, 0.25], ["O", "48e", 0.0389, 0.119, 0.691]]}}, "values": {"volume_Å3_per_atom": 14.22, "density_g_per_cm3": 6.84, "formation_energy_eV_per_atom": -2.224, "band_gap_eV": 4.6, "least_direct_gap_eV": 4.65, "magnetic_order": "none"}, "measured": ["Measured at an unlisted temperature: a = 10.287 Å (Zeitschrift für Kristallographie 212, 48, 1997; COD 9011510). The relaxed volume is 0.7% smaller. In the measured cell, the relaxed fractional coordinates put every atom within 0.05 Å of its measured place."], "notes_on_the_results": {"notes": ["Relaxed Bi₄Si₃O₁₂: space group I-43d, 38 atoms in the primitive cell, 14.22 Å³ per atom, 6.84 g/cm³", "Neighbours: Bi has 6 O (3 at 2.18 and 3 at 2.58 Å). Si has 4 O at 1.63 Å [SiO₄ tetrahedron]. O has 1 Si at 1.63 Å and 2 Bi at 2.18 and 2.58 Å. The shortest Bi–Si distance is 3.54 Å and Bi–Bi 3.83 Å.", "Formation energy: −2.224 eV per atom, from rhombohedral Bi (space group R-3m), Si (space group Fd-3m) and O₂ molecules.", "Magnetism: no moments survive from a start with parallel spins.", "Band gap (r²SCAN+D4): 4.60 eV, indirect, from H to a point near k = (0.6, 0, 0). At their nearest, the two edges' k-points lie 0.24 Å⁻¹ apart. The least direct gap is 4.65 eV, at a point near k = (0.8, 0, 0). Spin–orbit coupling, which is left out, may narrow this gap. In our tests on 266 insulators with bismuth, pooled over methods from PBE and r²SCAN to hybrids and G₀W₀, it took 0.45 eV off the gap in the median, and up to 1.7. Here k is in the reciprocal axes of the conventional cell."]}, "run_times": {"this_calculation": ["The learned potential PET-MAD, first guess at the structure, which DFT may not use (38 atoms): 10 s on 4 vCPUs (AMD EPYC).", "r²SCAN+D4 single point (38 atoms, 3×3×3 k-mesh, spin-polarised): 70 s on 4 vCPUs (AMD EPYC).", "r²SCAN+D4 single point (38 atoms, 5×5×5 k-mesh): 21 s on 16 vCPUs (Intel Xeon).", "r²SCAN+D4 relaxation (38 atoms, 3×3×3 k-mesh, 6 steps): 23 s on 16 vCPUs (AMD EPYC).", "r²SCAN+D4 single point with band energies, 3 runs (38 atoms, 3×3×3 k-mesh): from 14 s (bands at 16 k-points) to 28 s (bands at 22 k-points) on 16 vCPUs (AMD EPYC), summing to 68 s.", "Together these used 35 vCPU-minutes."]}}